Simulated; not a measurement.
{"formula": "BiCuF6", "space_group": "Fm-3m", "property": "relaxed structure and formation energy", "method": {"name": "r²SCAN+U (U = 3 eV on Cu)", "program": "dft", "known_error": "On oxides, oxysalts and halides of mono- and divalent Cu in our tests, each left out of the fit of its elements' energies, it missed measured formation enthalpies by 0.02 eV per atom on average. Its competing phases and elements may have used any of our builds. Put on one zero, their energies agreed within 0.13 meV per atom in nine of ten, but about one magnetic run in fifty ended in another state."}, "notes": ["A learned potential took the relaxation's first steps, and DFT finished it. No distortion of lower symmetry was looked for, except any that an order of spins or orbitals brings, so the crystal may be unstable against one.", "The values with spin–orbit coupling rest on a further run, with no atom moved and the spins started along c. All the others leave it out. In our tests on four compounds of Pb, formation energies lay 0.12 eV per atom below measured enthalpies on average without the coupling, and 0.03 below with it.", "The hull is built from a list of measured and predicted phases of these elements, in the same method. Most of those were relaxed by a learned potential and then loosely by DFT, which in a few left the potential's cell as it was.", "The energies of the metals with a U, and of O₂, F₂ and Cl₂, each have a shift that is fitted to measured formation enthalpies.", "The formation energy is relative to rhombohedral Bi, Cu's fitted energy and F₂'s fitted energy.", "Our list of phases has no other structure of this formula, so none was compared.", "Its gap is called direct or indirect in the zone of the magnetic cell, which is twice as large as the crystal's primitive cell and folds its bands.", "In our tests on five chlorides and bromides, the gap in r²SCAN with a U was up to 1.5 eV too narrow. We have tested no fluoride, whose gap may be several eV too narrow.", "r²SCAN+U can choose the wrong magnetic order, or give one to a crystal that really has none.", "Where Cu is beyond divalent, the gap and the moments can be false: r²SCAN with a U gave both to LaCuO₃, whose films are paramagnetic metals (Wang et al., arXiv:2504.07369, 2025)."], "caution": "Some of these results are doubtful; see the notes after them.", "values": {"formation_energy_eV_per_atom": -2.058, "energy_above_hull_meV_per_atom": 49, "band_gap_eV": 0.76, "gap_is_direct": false, "least_direct_gap_eV": 0.77, "density_g_per_cm3": 4.62, "volume_Å3_per_atom": 17.36, "magnetic_order": "antiferromagnetic", "kind_of_order_is_decided_in_this_method": true, "net_moment_μB_per_formula_unit": 0.0, "formation_energy_with_spin_orbit_eV_per_atom": -1.982, "band_gap_with_spin_orbit_eV": 0.68, "dimensions_of_bonding": 3, "is_polar": false, "nearest_neighbours_Å": {"Cu–F": 1.9, "Bi–F": 2.21}, "neighbours": {"Bi": "6 F at 2.21 Å [BiF₆ octahedron]", "Cu": "6 F at 1.90 Å [CuF₆ octahedron]", "F": "1 Cu at 1.90 Å and 1 Bi at 2.21 Å (Cu–F–Bi 180°)"}, "lowest_mixture_of_other_formulas": [{"formula": "Bi2CuF12", "space_group": "P-1", "share_of_atoms": 0.469, "formation_energy_eV_per_atom": -1.967, "structure_is_by_analogy": true}, {"formula": "CuF2", "space_group": "P2_1/c", "share_of_atoms": 0.281, "formation_energy_eV_per_atom": -1.878, "structure_is_from": "the Materials Project"}, {"formula": "BiF3", "space_group": "Pnma", "share_of_atoms": 0.25, "formation_energy_eV_per_atom": -2.628, "structure_is_from": "the Materials Project"}], "energy_above_that_mixture_meV_per_atom": 49}, "structure": {"cell": {"a": 8.22}, "sites": [["Bi", "4a", 0, 0, 0], ["Cu", "4b", 0.5, 0.5, 0.5], ["F", "24e", 0.269, 0, 0]], "relaxed_in": "r²SCAN+U (U = 3 eV on Cu)", "before_relaxation": {"source": "a calculated one from the Open Quantum Materials Database", "space_group": "Fm-3m", "cell": {"a": 8.085}, "sites": [["Bi", "4a", 0, 0, 0], ["Cu", "4b", 0.5, 0.5, 0.5], ["F", "24e", 0.2623, 0, 0]]}}, "notes_on_the_results": {"notes": ["Through its 6 F, Bi shares corners with 6 Cu. Through its 6 F, Cu shares corners with 6 Bi.", "The relaxed crystal is itself among the listed phases, one from OQMD.", "Against the structure on which the magnetic orders were first compared, the lowest one's relaxation strains the crystal by up to 1.4% and shifts atoms by up to 0.09 Å.", "Occupations of the d shells' natural orbitals, out of 1 for each spin, with U = 3 eV on Cu: Cu, majority 0.99 × 3, 0.98 × 2 and minority 0.99 × 3, 0.45 × 2.", "Spin–orbit coupling changes the gap by at most a third, and on average narrows the direct gaps by under a third of the least one, so the bands are taken not to be inverted by it.", "The search for the ground state also went on from the structure and moments of another calculation of this crystal, which had ended lower than its usual starts, and whose times aren't counted here."]}, "run_times": {"relaxation_and_ground_state": ["The learned potential PET-MAD, first guess at the structure, which DFT may not use (8 atoms): 10 s on 4 vCPUs (Intel Xeon).", "r²SCAN+U single point, 3 runs (8 atoms, 4×4×4 k-mesh, spin-polarised): 8 to 17 s each on 4 vCPUs (AMD EPYC), summing to 40 s.", "r²SCAN+U search for the lowest filling of the orbitals, 5 runs (spin-polarised, light settings): from 9 s (16 atoms, 8 k-points) to 28 s (8 atoms, 16 k-points) on 4 vCPUs, summing to 95 s.", "r²SCAN+U single point, 19 runs: from 6 s (8 atoms, 4×4×4 k-mesh, spin-polarised) to 24 s (16 atoms, 96 k-points, spin-polarised, light settings) on 4 vCPUs, summing to 4.1 min.", "r²SCAN+U single point, 12 runs (spin-polarised): from 3 s (8 atoms, 4×4×4 k-mesh) to 32 s (16 atoms, 196 k-points) on 16 vCPUs, summing to 2.3 min.", "r²SCAN+U relaxation, 9 runs (spin-polarised): from 5 s (8 atoms, 5×5×5 k-mesh, 5 steps) to 46 s (16 atoms, 150 k-points, 13 steps) on 16 vCPUs, summing to 2.7 min.", "r²SCAN+U single point, 8 runs (8 atoms, spin-polarised): from 7 s to 14 s (both of those: 75 k-points) on 4 vCPUs (AMD EPYC), summing to 88 s.", "r²SCAN+U relaxation (8 atoms, 5×5×5 k-mesh, spin-polarised, 6 steps): 17 s on 4 vCPUs (AMD EPYC).", "r²SCAN+U single point with band energies, 3 runs (16 atoms, spin-polarised): from 14 s (49 k-points, bands at 10 k-points) to 2.4 min (196 k-points, bands at 27 k-points) on 4 vCPUs (Intel Xeon), summing to 4.7 min.", "r²SCAN+U+SOC single point with band energies (16 atoms, 49 k-points, bands at 10 k-points): 7.2 min on 4 vCPUs (Intel Xeon).", "r²SCAN+U+SOC single point with band energies (16 atoms, 49 k-points, with a search for the band edges over many further k-points): 14 min on 16 vCPUs (Intel Xeon).", "Together these used 6.5 vCPU-hours."]}}